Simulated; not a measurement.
{"formula": "LiPN2", "space_group": "I-42d", "property": "Raman spectrum", "method": {"name": "harmonic modes at Γ, from force constants, Born charges and Raman tensors by perturbation theory in r²SCAN, with Placzek's formula for a powder's areas at 532 nm and 300 K, off resonance", "program": "Our DFT code, with our own scripts for the modes, their symmetries and their areas", "known_error": "In our tests on 40 insulators, half of 110 measured Raman lines were met within 1.4%, and nine in ten within 7%; the line of largest area was the one that is measured strongest in 8 of 10 crystals (whose spectra we took from memory), and no efficiency was set against a measured one."}, "notes": ["Strongest means of largest area. Widths aren't calculated, and a narrow line may stand taller.", "Only a few kinds of bond are examined in naming a mode's motion, so it may also stretch others.", "Stability away from Γ wasn't calculated.", "The remaining notes are on the crystal's structure and ground state.", "The gap in r²SCAN is typically 20 to 30% too narrow, by our tests."], "structure": {"cell": {"a": 4.527, "c": 7.252}, "sites": [["Li", "4a", 0, 0, 0], ["P", "4b", 0, 0, 0.5], ["N", "8d", 0.3314, 0.25, 0.125]], "relaxed_in": "r²SCAN", "starting_structure": "a measured one from the Crystallography Open Database"}, "values": {"lines_allowed_by_symmetry": 13, "strongest_line_cm-1": 600, "strongest_line_percent_of_area": 83, "strongest_line_efficiency_1e-9_per_cm_per_sr": 200, "total_efficiency_1e-9_per_cm_per_sr": 240, "lines": [{"frequency_cm-1": 318, "symmetry": "B2", "area_percent_of_strongest": 2, "kinetic_energy_and_motion": "Li 89%"}, {"frequency_cm-1": 365, "symmetry": "E", "area_percent_of_strongest": 10, "kinetic_energy_and_motion": "N 91%"}, {"frequency_cm-1": 372, "symmetry": "B1", "area_percent_of_strongest": "<1", "kinetic_energy_and_motion": "Li 97%"}, {"frequency_cm-1": 428, "symmetry": "E", "area_percent_of_strongest": 2, "kinetic_energy_and_motion": "Li 86%"}, {"frequency_cm-1": 449, "symmetry": "E", "area_percent_of_strongest": "<1", "kinetic_energy_and_motion": "Li 95%"}, {"frequency_cm-1": 558, "symmetry": "B2", "area_percent_of_strongest": "<1", "kinetic_energy_and_motion": "N 69%, P 31%"}, {"frequency_cm-1": 567, "symmetry": "E", "area_percent_of_strongest": 2, "kinetic_energy_and_motion": "P 66%, N 30%"}, {"frequency_cm-1": 600, "symmetry": "A1", "area_percent_of_strongest": 100, "kinetic_energy_and_motion": "N 100%"}, {"frequency_cm-1": 642, "symmetry": "B1", "area_percent_of_strongest": "<1", "kinetic_energy_and_motion": "N 52%, P 45%"}, {"frequency_cm-1": 769, "symmetry": "B1", "area_percent_of_strongest": "<1", "kinetic_energy_and_motion": "P 53%, N 47%; stretches P–N"}, {"frequency_cm-1": 812, "symmetry": "E", "area_percent_of_strongest": 2, "kinetic_energy_and_motion": "P 58%, N 42%; stretches P–N"}, {"frequency_cm-1": 997, "symmetry": "B2", "area_percent_of_strongest": "<1", "kinetic_energy_and_motion": "N 84%, P 16%; stretches P–N"}, {"frequency_cm-1": 1012, "symmetry": "E", "area_percent_of_strongest": "<1", "kinetic_energy_and_motion": "N 85%, P 15%; stretches P–N"}], "optical_modes_by_where_symmetry_allows_them": {"Raman": "A1 + 3B1", "Raman and infrared": "3B2 + 6E", "neither Raman nor infrared": "2A2"}, "mean_electronic_permittivity": 3.99}, "ground_state": {"method": "r²SCAN", "program": "our DFT code", "energy_above_hull_meV_per_atom": 0, "magnetic_order": "none"}, "repeats": [{"of": "the Raman spectrum", "report": ["The force constants were calculated again, by displacements in VASP with r²SCAN, on the first calculation's structure, with no atom relaxed again. The highest mode lies at 1058 cm⁻¹. The line at 600 cm⁻¹ moves to 602. Both programs then gave strengths in PBEsol, VASP from the permittivity with the atoms moved along a mode, and VASP's is 1.01 times our DFT code's for the line at 602 cm⁻¹. With the new frequencies, the strongest line is then at 602 cm⁻¹, and has an efficiency of 201 × 10⁻⁹ per cm and steradian. VASP repeated the strength of one line alone, and any other line keeps the first calculation's, at its new frequency. A repeated strength is our DFT code's in r²SCAN, scaled by the two programs' ratio in PBEsol, so an error that our DFT code makes only in r²SCAN would go unseen.", "A value that rests on strengths which weren't repeated (here the scattering efficiency of all the Raman lines above 50 cm⁻¹, longitudinal ones aside; the share of the strongest Raman line in the spectrum's area) isn't checked by this."], "run_times": {"this_calculation": ["Our DFT code, PBEsol DFPT Raman tensors and χ⁽²⁾ with their ground state (8 atoms, 4×4×4 k-mesh, 5×5×5 k-mesh for the density and further k-points of its own for the field's response): 7 s on 16 vCPUs (AMD EPYC)."]}}], "notes_on_the_results": {"notes": ["In the vibration at 600 cm⁻¹, with the largest move of an atom taken as 0.1 Å, the first-order changes of length include +0.05 Å for P–N (1.64 Å long) and −0.07 Å for Li–N (2.09 Å long).", "Polar modes are given at their transverse frequencies, with only the Raman area that is scattered within about 15 cm⁻¹ of those. Their longitudinal and oblique waves scatter at other frequencies, up to 1181 cm⁻¹, and are left out of the lines, the total and the shares."]}, "run_times": {"this_property": ["Our DFT code, r²SCAN DFPT Γ-point phonons, permittivity and Born charges with their ground state (8 atoms, 5×5×5 k-mesh, further k-points of its own for the field's response): 21 s on 4 vCPUs (AMD EPYC).", "Our DFT code, r²SCAN DFPT Raman tensors and χ⁽²⁾ with their ground state (8 atoms, 4×4×4 k-mesh, 5×5×5 k-mesh for the density and further k-points of its own for the field's response): 13 s on 16 vCPUs (Intel Xeon).", "Together these used 4.9 vCPU-minutes."]}}